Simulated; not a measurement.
{"formula": "Ga4V2O9", "space_group": "P-3c1", "property": "a calculation that gave no result", "of": {"calculation": "the vibrations' shifts with pressure"}, "method": {"name": "the vibrations' shifts with pressure, for the crystal as relaxed in r²SCAN+U (U = 1 eV on V)", "program": "dft"}, "notes": ["The remaining notes are on the crystal's structure and ground state.", "In our tests on oxides, the gap in r²SCAN with a U missed measured ones by 0.5 eV on average, and was about as often too wide as too narrow.", "r²SCAN+U can choose the wrong magnetic order, or give one to a crystal that really has none."], "structure": {"cell": {"a": 5.019, "c": 13.554}, "sites": [["Ga", "4d", "1/3", "2/3", 0.0218], ["Ga", "4d", "1/3", "2/3", 0.3132], ["V", "4c", 0, 0, 0.146], ["O", "6f", 0.3072, 0, 0.25], ["O", "12g", 0.0292, 0.3674, 0.9174]], "relaxed_in": "r²SCAN+U (U = 1 eV on V)", "starting_structure": "a calculated one from the Alexandria database"}, "ground_state": {"method": "r²SCAN+U", "program": "dft", "energy_above_hull_meV_per_atom": 41, "magnetic_order": "antiferromagnetic"}, "notes_on_the_results": {"notes": ["No shifts with pressure are given, since the cell has a strain that costs next to nothing."]}, "run_times": {"this_calculation": ["r²SCAN+U relaxation in a fixed cell, 5 runs (60 atoms, 60 k-points, spin-polarised): from 4.0 min (5 steps) to 7.2 min (8 steps) on 16 vCPUs (AMD EPYC), summing to 26 min."]}}